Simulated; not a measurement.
{"formula": "Cu9Al2Ge", "space_group": "P4/mmm", "property": "relaxed structure and formation energy", "method": {"name": "r²SCAN", "program": "dft", "known_error": "On alloys and other crystals with few anions or none in our tests, it missed measured formation enthalpies by 0.05 eV per atom and volumes by 1.5% on average. Its competing phases and elements may have used any of our builds. Put on one zero, their energies agreed within 0.13 meV per atom in nine of ten, but about one magnetic run in fifty ended in another state."}, "notes": ["A learned potential took the relaxation's first steps, and DFT finished it. No distortion of lower symmetry was looked for, except any that an order of spins or orbitals brings, so the crystal may be unstable against one.", "The hull is built from a list of measured and predicted phases of these elements, in the same method. Most of those were relaxed by a learned potential and then loosely by DFT, which in a few left the potential's cell as it was.", "In our tests the cohesive energies of 22 transition metals missed by 0.4 eV per atom on average, and a compound carries its elements' errors in proportion.", "The states at the Fermi level are averaged over about 0.1 eV.", "A label such as Cu1 counts that element's sites, in the structure's order.", "The formation energy is relative to fcc Cu, fcc Al and diamond Ge.", "Our list of phases has no other structure of this formula, so none was compared."], "structure": {"cell": {"a": 3.652, "c": 10.936}, "sites": [["Cu", "1a", 0, 0, 0], ["Cu", "2e", 0, 0.5, 0.5], ["Cu", "2g", 0, 0, 0.3327], ["Cu", "4i", 0, 0.5, 0.1674], ["Al", "2h", 0.5, 0.5, 0.3342], ["Ge", "1c", 0.5, 0.5, 0]], "relaxed_in": "r²SCAN", "before_relaxation": {"source": "a calculated one from the Alexandria database", "space_group": "P4/mmm", "cell": {"a": 3.72, "c": 10.936}, "sites": [["Cu", "1a", 0, 0, 0], ["Cu", "2e", 0, 0.5, 0.5], ["Cu", "2g", 0, 0, 0.3336], ["Cu", "4i", 0, 0.5, 0.1681], ["Al", "2h", 0.5, 0.5, 0.335], ["Ge", "1c", 0.5, 0.5, 0]]}}, "values": {"formation_energy_eV_per_atom": -0.115, "energy_above_hull_meV_per_atom": 21, "cohesive_energy_eV_per_atom": 3.96, "band_gap_eV": 0.0, "states_at_fermi_level_per_eV_per_atom": 0.27, "unenhanced_sommerfeld_coefficient_mJ_per_K2_per_mol_of_atoms": 0.63, "density_g_per_cm3": 7.95, "volume_Å3_per_atom": 12.15, "magnetic_order": "none", "dimensions_of_bonding": 3, "is_polar": false, "nearest_neighbours_Å": {"Cu–Al": 2.57, "Cu–Cu": 2.57, "Cu–Ge": 2.58}, "neighbours": {"Cu1": "4 Ge at 2.58 Å and 8 Cu at 2.59 Å [cuboctahedron]", "Cu2": "4 Al at 2.57 Å and 8 Cu at 2.58 Å [cuboctahedron]", "Cu3": "8 Cu (4 at 2.57 and 4 at 2.58 Å) and 4 Al at 2.58 Å [cuboctahedron]", "Cu4": "8 Cu (2 at 2.57, 4 at 2.58 and 2 at 2.59 Å), 2 Al at 2.58 Å and 2 Ge at 2.59 Å [cuboctahedron]", "Al": "12 Cu (4 at 2.57 and 8 at 2.58 Å) [cuboctahedron]", "Ge": "12 Cu (4 at 2.58 and 8 at 2.59 Å) [cuboctahedron]"}, "shortest_distances_of_other_pairs_Å": {"Al–Al": 3.63, "Ge–Ge": 3.65, "Al–Ge": 3.66}, "lowest_mixture_of_other_formulas": [{"formula": "Cu5Al", "space_group": "P-62m", "share_of_atoms": 0.7, "formation_energy_eV_per_atom": -0.137, "structure_is_from": "Alexandria"}, {"formula": "Cu10Al3", "space_group": "P6_3/m", "share_of_atoms": 0.217, "formation_energy_eV_per_atom": -0.188, "structure_is_by_analogy": true}, {"formula": "Ge", "share_of_atoms": 0.083}], "energy_above_that_mixture_meV_per_atom": 21}, "notes_on_the_results": {"notes": ["The relaxed crystal is itself among the listed phases, one from Alexandria.", "No lower state came from starting with parallel spins."]}, "run_times": {"relaxation_and_ground_state": ["The learned potential PET-MAD, first guess at the structure, which DFT may not use (12 atoms): 11 s on 4 vCPUs (Intel Xeon).", "r²SCAN single point, 5 runs (12 atoms): from 8 s (256 k-points, light settings) to 35 s (588 k-points) on 4 vCPUs, summing to 86 s.", "r²SCAN relaxation, 2 runs (12 atoms): 17 s (256 k-points, 5 steps) and 29 s (588 k-points, 4 steps) on 4 vCPUs (Intel Xeon 6975P-C).", "r²SCAN single point with band energies (12 atoms, 324 k-points, bands at 156 k-points): 48 s on 4 vCPUs (Intel Xeon Platinum 8488C).", "Together these used 13 vCPU-minutes."]}}